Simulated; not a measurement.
{"formula": "Ca2GeSe3", "space_group": "Immm", "property": "orbital make-up of the electronic states", "method": {"name": "r²SCAN+rVV10, with Löwdin's projections of the states", "program": "our DFT code", "known_error": "In our tests on 61 crystals, our DFT code and VASP agreed within 0.05 eV on a centre and 1 point on a share nine times in ten, but another choice of orbitals often changes a share by 10 to 60% of itself, and typically moves a centre by 0.1 eV, or by 0.3 for an early metal's d and 0.7 for a metal's p."}, "notes": ["Our DFT code projects the states on free atoms' orbitals, made orthogonal by Löwdin's method, and our own script averages over energy, so counts and shares are approximate.", "A shell's centre is the mean energy of the middle 80% of its filled states, over all its element's atoms, and its marks are the means around their 10% and 90% points. Its count includes its share of the bonds, so a formally empty shell has one too.", "Energies are from the valence-band top, and states are counted down to −17 eV. A shell may have gaps between its marks, so its centre is a mean and needn't be a level. Weight in a distant band can pull a mark far out, and the centre too.", "The shares of the highest filled and the lowest empty state are means over any states that are degenerate with them. Those within 0.3 eV can differ, since a flatter band nearby can outweigh that state.", "The rest of the states lies in shells that aren't named, such as most elements' outer s, or in no orbital, as between the atoms. Most metals' empty p shells aren't projected on, so their neighbours' counts and shares take in part of that weight.", "The empty d shell of Ca is projected on for the shares, and not for the counts.", "The d shell of Ca is wide enough to take in part of the neighbours' states, so its weight in the filled states can be too high.", "These states are calculated without spin–orbit coupling, which would split Se 4p.", "The remaining notes are on the crystal's structure and ground state.", "The gap in r²SCAN+rVV10 is typically 20 to 30% too narrow, by our tests."], "structure": {"cell": {"a": 4.121, "b": 5.812, "c": 12.395}, "sites": [["Ca", "4i", 0, 0, 0.3336], ["Ge", "2a", 0, 0, 0], ["Se", "2d", 0.5, 0, 0.5], ["Se", "4j", 0.5, 0, 0.1613]], "relaxed_in": "r²SCAN+rVV10", "starting_structure": "a calculated one from the Alexandria database"}, "values": {"filled_shells": {"Ge 4s": {"electrons_per_atom": 1.9, "centre_eV": -6.46, "lower_mark_eV": -9.6, "upper_mark_eV": -0.5}, "Ge 4p": {"electrons_per_atom": 1.8, "centre_eV": null, "lower_mark_eV": null, "upper_mark_eV": -1.8}, "Se 4p": {"electrons_per_atom": 5.1, "centre_eV": -2.09, "lower_mark_eV": -3.8, "upper_mark_eV": -0.9}}, "shares_within_0.3_eV_of_the_valence_band_top_percent": {"Se 4p": 56, "Ge 4s": 26, "Ca 3d": 13, "Ge 4p": 3, "the rest": 2}, "shares_within_0.3_eV_of_the_conduction_band_bottom_percent": {"Ge 4p": 83, "Se 4p": 5, "Ca 3d": 1, "Ge 4s": 1, "the rest": 10}, "shares_of_the_highest_filled_state_percent": {"Se 4p": 57, "Ge 4s": 28, "Ca 3d": 13, "the rest": 2}, "shares_of_the_lowest_empty_state_percent": {"Ge 4p": 88, "Ca 3d": 1, "the rest": 11}}, "ground_state": {"method": "r²SCAN+rVV10", "program": "our DFT code", "energy_above_hull_meV_per_atom": 68, "magnetic_order": "none"}, "notes_on_the_results": {"notes": ["Part of Ge 4p lies far down, among the s bands, which pull its lower mark down to −11.2 eV, and can pull its centre too, which comes out at −3.81 eV, so neither is given as a value."]}, "run_times": {"this_property": ["Our DFT code, r²SCAN+rVV10 single point with density of states, 2 runs (6 atoms, 7×7×7 k-mesh, 14×14×14 k-mesh for the density of states): 18 to 19 s each on 16 vCPUs (AMD EPYC).", "Of these, the runs added for the analysis of the shells (methods run: r²SCAN+rVV10) used 4.8 vCPU-minutes.", "Of these, the runs added for the analysis of the band edges (methods run: r²SCAN+rVV10) used 5.1 vCPU-minutes.", "A calculation may also rest on runs that weren't added for it."]}}